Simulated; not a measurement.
{"material": "amorphous Tb₁O₀.₉₁N₀.₃₉ on GaAs", "family": "amorphous insulators on silicon, germanium and other cubic channels", "design": {"channel": "GaAs", "host": "Tb", "guest": null, "share": 0.5, "nitrogen": 0.3}, "what": "one periodic stack of amorphous Tb₁O₀.₉₁N₀.₃₉ and GaAs(001), with two interfaces", "formula": "Ga48Tb54As40N24O57", "method": "A stack is periodic, with two abrupt interfaces on GaAs(001), and has no native oxide, interlayer, hydrogen or fixed charge. Both of the channel's faces end in Ga. The insulator has just enough extra anions to take the electrons of the faces' cut bonds. The insulator was melted and quenched between the faces by the learned potential PET-MAD, with every mass set to 25 u, under restraints that keep the channel whole, its back bonds free of anions, the anions apart and the film unpolarised. Then r²SCAN relaxed it for up to about eight steps at one k-point, with the channel's inner planes held, and lined up the two sides by the potentials at their atoms. The insulator's edges are medians over 6 cells of the glass alone, which PET-MAD quenched and r²SCAN relaxed. They are from PBE0 with 1/ε∞ of exact exchange, in one snapshot of PET-MAD's zero-point and 300 K vibrations. The channel's edges are HSE06's at r²SCAN's lattice, with the valence edge raised as spin–orbit coupling raises r²SCAN's. The code is our DFT code, but for the channel's lattice and spin–orbit shift and the glass's ε∞, which are VASP's.", "check_against_measurements": {"summary": "This method failed its check, against internal photoemission from one group on 12 channels and photoemission from seven groups on silicon. Between channels, a change in the insulator's conduction edge over the channel's valence edge was 0.68 eV off (root mean square), where 0.5 was allowed and predicting no change gives 0.70. A change of insulator was 0.69 eV off for electrons, against 0.64, and 0.87 for holes, against 0.92. Without silica, both were about twice as far off as predicting no change. Against internal photoemission, the conduction edges of insulators other than silica lay 0.5 eV too low on silicon, on average, and 0.5 eV too high on germanium. Barriers for holes were 0.7 eV too high on average, and Al₂O₃'s and HfO₂'s on silicon 0.9 to 2.3 eV too high. Nine of the alloy channels weren't compared, SiGe among them. The channel's gap, which the barrier for electrons subtracts, is unchecked, as are the density, the permittivity and the bonds.", "properties": {}}, "known_limit": "Where our DFT code holds a lanthanide's 4f shell in the core, it uses pslibrary's PAW files with an added f projector. That projector was set by agreement with VASP, so a repeat in VASP isn't wholly independent.", "caveats": ["The potential feels no long-range field, and it sets where the ions near the interface end up, and so the interface's dipole. Melting eight pairs again in r²SCAN moved their mean barriers by up to 0.7 eV, and the standard errors leave that out.", "A stack has a gap if r²SCAN gives it over 0.3 eV at its one k-point. The others are averaged in, and the mean is unsound if they are the majority.", "The learned potential treated Tb as Y. DFT has Tb with its 4f shell in the core, so the edges leave out any 4f levels.", "By our own rule, a cell is partly crystallised if its cations' strongest Bragg peak is over half a perfect crystal's. Glassy ones have 0.15 to 0.4 of it, and some lie between.", "The hybrid's gaps of these glasses can miss those of real films by about 2 eV either way. Silica's is 9.9 eV against a measured 8.9 (Afanas'ev and Stesmans, 2000)."], "this_stack": {"electron_barrier_ev": 1.332, "hole_barrier_ev": 0.633, "r2scan_gap_at_one_k_point_ev": 1.297}, "mean_of_all_stacks": {"electron_barrier_ev": 1.064, "hole_barrier_ev": 0.901, "percent_with_a_gap": 80.0}, "partly_crystallised": false, "strongest_bragg_peak_of_the_cations": 0.382, "mean_atom_of_the_channel_faces": {"bonds_to_insulator_anions": 1.812, "bonds_to_insulator_cations": 0.0, "bonds_along_the_face": 0.0, "share_with_under_four_bonds": 0.188}, "largest_force_left_ev_angstrom": 0.081, "quench_ps": 13.8, "structure_from_learned_potential": {"lattice_angstrom": [[11.336, 0.0, 0.0], [0.0, 11.336, 0.0], [0.0, 0.0, 32.444]], "sites_fractional": [["Ga", 0.026, 0.0145, 0.433], ["Ga", 0.2405, 0.2534, 0.4448], ["Ga", 0.9861, 0.4665, 0.4461], ["Ga", 0.2658, 0.7891, 0.4297], ["Ga", 0.4738, 0.9838, 0.4181], ["Ga", 0.7811, 0.2668, 0.4539], ["Ga", 0.5152, 0.5158, 0.4399], ["Ga", 0.7175, 0.7049, 0.443], ["As", 0.1252, 0.3761, 0.3958], ["As", 0.3773, 0.1525, 0.3928], ["As", 0.1211, 0.8781, 0.3866], ["As", 0.3705, 0.6236, 0.3957], ["As", 0.6369, 0.3752, 0.3997], ["As", 0.8748, 0.132, 0.3968], ["As", 0.6387, 0.8727, 0.3943], ["As", 0.8748, 0.6163, 0.3993], ["Ga", 0.0026, 0.2519, 0.3506], ["Ga", 0.2551, 0.0102, 0.3484], ["Ga", 0.9917, 0.7427, 0.3495], ["Ga", 0.2478, 0.5003, 0.3504], ["Ga", 0.5123, 0.2631, 0.35], ["Ga", 0.7555, 0.0047, 0.3498], ["Ga", 0.4998, 0.7472, 0.3504], ["Ga", 0.751, 0.4985, 0.3517], ["As", 0.125, 0.125, 0.3057], ["As", 0.375, 0.375, 0.3057], ["As", 0.125, 0.625, 0.3057], ["As", 0.375, 0.875, 0.3057], ["As", 0.625, 0.125, 0.3057], ["As", 0.875, 0.375, 0.3057], ["As", 0.625, 0.625, 0.3057], ["As", 0.875, 0.875, 0.3057], ["Ga", 0.0, 0.0, 0.2621], ["Ga", 0.25, 0.25, 0.2621], ["Ga", 0.0, 0.5, 0.2621], ["Ga", 0.25, 0.75, 0.2621], ["Ga", 0.5, 0.0, 0.2621], ["Ga", 0.75, 0.25, 0.2621], ["Ga", 0.5, 0.5, 0.2621], ["Ga", 0.75, 0.75, 0.2621], ["As", 0.125, 0.375, 0.2184], ["As", 0.375, 0.125, 0.2184], ["As", 0.125, 0.875, 0.2184], ["As", 0.375, 0.625, 0.2184], ["As", 0.625, 0.375, 0.2184], ["As", 0.875, 0.125, 0.2184], ["As", 0.625, 0.875, 0.2184], ["As", 0.875, 0.625, 0.2184], ["Ga", 0.0, 0.25, 0.1747], ["Ga", 0.25, 0.0, 0.1747], ["Ga", 0.0, 0.75, 0.1747], ["Ga", 0.25, 0.5, 0.1747], ["Ga", 0.5, 0.25, 0.1747], ["Ga", 0.75, 0.0, 0.1747], ["Ga", 0.5, 0.75, 0.1747], ["Ga", 0.75, 0.5, 0.1747], ["As", 0.125, 0.125, 0.131], ["As", 0.375, 0.375, 0.131], ["As", 0.125, 0.625, 0.131], ["As", 0.375, 0.875, 0.131], ["As", 0.625, 0.125, 0.131], ["As", 0.875, 0.375, 0.131], ["As", 0.625, 0.625, 0.131], ["As", 0.875, 0.875, 0.131], ["Ga", 0.9966, 0.0032, 0.0863], ["Ga", 0.2482, 0.2562, 0.0874], ["Ga", 0.0025, 0.4995, 0.0878], ["Ga", 0.2557, 0.7519, 0.085], ["Ga", 0.5039, 0.9942, 0.0867], ["Ga", 0.7541, 0.2439, 0.0863], ["Ga", 0.4966, 0.5086, 0.0853], ["Ga", 0.7457, 0.7474, 0.0868], ["As", 0.1285, 0.383, 0.0422], ["As", 0.3853, 0.1322, 0.0439], ["As", 0.1319, 0.8869, 0.0428], ["As", 0.3712, 0.6284, 0.0354], ["As", 0.6397, 0.3875, 0.0448], ["As", 0.8721, 0.117, 0.0382], ["As", 0.6214, 0.8651, 0.0388], ["As", 0.8798, 0.6291, 0.0436], ["Ga", 0.0059, 0.2551, 0.9984], ["Ga", 0.2105, 0.0648, 0.0095], ["Ga", 0.0078, 0.756, 0.9996], ["Ga", 0.2132, 0.5342, 0.991], ["Ga", 0.5194, 0.2607, 0.0044], ["Ga", 0.7814, 0.9451, 0.9946], ["Ga", 0.4994, 0.7442, 0.986], ["Ga", 0.8165, 0.4533, 0.0068], ["N", 0.9071, 0.8585, 0.9694], ["N", 0.7278, 0.7926, 0.8681], ["O", 0.3658, 0.6393, 0.5294], ["N", 0.1288, 0.1566, 0.9714], ["O", 0.9615, 0.7286, 0.6705], ["N", 0.697, 0.1586, 0.4872], ["O", 0.6352, 0.3421, 0.9012], ["Tb", 0.7348, 0.1567, 0.5639], ["Tb", 0.8164, 0.8882, 0.7776], ["N", 0.9212, 0.2266, 0.5587], ["Tb", 0.0735, 0.8983, 0.6683], ["O", 0.377, 0.1145, 0.8235], ["Tb", 0.0075, 0.7442, 0.4915], ["O", 0.6918, 0.0338, 0.8047], ["N", 0.7284, 0.232, 0.6333], ["N", 0.9897, 0.9679, 0.4892], ["Tb", 0.3222, 0.2526, 0.7798], ["Tb", 0.0488, 0.2093, 0.5068], ["Tb", 0.9695, 0.657, 0.7389], ["Tb", 0.573, 0.1643, 0.6832], ["Tb", 0.2841, 0.5308, 0.7301], ["Tb", 0.8395, 0.0949, 0.6877], ["Tb", 0.7729, 0.7357, 0.9325], ["Tb", 0.3123, 0.6876, 0.5969], ["O", 0.4371, 0.2978, 0.6552], ["Tb", 0.015, 0.2368, 0.6182], ["O", 0.7831, 0.9709, 0.5483], ["Tb", 0.3307, 0.1122, 0.584], ["N", 0.3698, 0.9081, 0.4512], ["O", 0.3916, 0.3769, 0.8776], ["O", 0.9685, 0.2448, 0.6863], ["O", 0.1574, 0.7889, 0.6191], ["N", 0.4479, 0.6024, 0.7609], ["O", 0.2731, 0.5711, 0.6635], ["Tb", 0.293, 0.1583, 0.6826], ["Tb", 0.5264, 0.2514, 0.504], ["Tb", 0.3012, 0.4224, 0.6266], ["Tb", 0.7553, 0.2302, 0.9333], ["Tb", 0.4938, 0.4867, 0.8139], ["O", 0.727, 0.577, 0.57], ["O", 0.4346, 0.3373, 0.9651], ["O", 0.1952, 0.8894, 0.8115], ["Tb", 0.0339, 0.3157, 0.7439], ["Tb", 0.8473, 0.418, 0.5509], ["N", 0.6594, 0.9887, 0.6966], ["Tb", 0.7702, 0.8198, 0.6818], ["Tb", 0.0499, 0.8067, 0.8461], ["O", 0.9413, 0.4726, 0.7245], ["Tb", 0.2239, 0.9706, 0.4988], ["N", 0.0953, 0.644, 0.9707], ["N", 0.8957, 0.1185, 0.9], ["O", 0.8558, 0.5851, 0.9005], ["O", 0.9382, 0.4366, 0.6153], ["Tb", 0.0051, 0.2036, 0.8475], ["Tb", 0.7674, 0.7611, 0.5544], ["Tb", 0.3, 0.981, 0.8647], ["O", 0.686, 0.4859, 0.7892], ["N", 0.2529, 0.4939, 0.9359], ["O", 0.9073, 0.2921, 0.8013], ["O", 0.1862, 0.0112, 0.7071], ["Tb", 0.0952, 0.0006, 0.7669], ["N", 0.7785, 0.7233, 0.7421], ["N", 0.9026, 0.3585, 0.4791], ["Tb", 0.501, 0.2204, 0.8671], ["Tb", 0.7626, 0.9915, 0.8681], ["O", 0.5314, 0.2916, 0.8041], ["Tb", 0.269, 0.2901, 0.9329], ["N", 0.1482, 0.8942, 0.9018], ["O", 0.1456, 0.069, 0.5518], ["O", 0.6638, 0.4981, 0.6686], ["Tb", 0.6323, 0.5966, 0.7311], ["O", 0.4192, 0.8804, 0.7501], ["Tb", 0.9815, 0.9634, 0.5654], ["O", 0.5866, 0.576, 0.8646], ["O", 0.295, 0.4345, 0.7986], ["Tb", 0.0218, 0.0045, 0.9373], ["Tb", 0.5531, 0.5448, 0.5338], ["Tb", 0.2354, 0.4917, 0.8602], ["O", 0.658, 0.3617, 0.5432], ["O", 0.9518, 0.9723, 0.8222], ["O", 0.372, 0.9345, 0.5455], ["O", 0.4526, 0.7853, 0.6245], ["O", 0.5735, 0.7752, 0.5468], ["O", 0.7317, 0.251, 0.721], ["Tb", 0.8202, 0.3897, 0.6718], ["Tb", 0.5965, 0.6419, 0.6268], ["O", 0.4251, 0.8302, 0.9407], ["Tb", 0.4451, 0.7845, 0.4995], ["O", 0.5933, 0.7311, 0.6861], ["O", 0.6229, 0.1587, 0.9783], ["O", 0.9291, 0.7102, 0.8064], ["O", 0.8058, 0.7837, 0.4838], ["Tb", 0.535, 0.9257, 0.5895], ["N", 0.9355, 0.9483, 0.725], ["N", 0.2321, 0.299, 0.5006], ["O", 0.0698, 0.5565, 0.4851], ["O", 0.9691, 0.0303, 0.632], ["O", 0.1063, 0.344, 0.8835], ["O", 0.6227, 0.0966, 0.8951], ["O", 0.4475, 0.8824, 0.8377], ["O", 0.2097, 0.2363, 0.6232], ["O", 0.3731, 0.118, 0.9112], ["Tb", 0.7203, 0.2958, 0.784], ["O", 0.6885, 0.9208, 0.9457], ["O", 0.4313, 0.1479, 0.7342], ["O", 0.1744, 0.6683, 0.7563], ["N", 0.415, 0.0383, 0.6428], ["O", 0.13, 0.1804, 0.7906], ["O", 0.3517, 0.6573, 0.8609], ["O", 0.1985, 0.7823, 0.4842], ["O", 0.1499, 0.1107, 0.4535], ["Tb", 0.5063, 0.0168, 0.7832], ["Tb", 0.778, 0.6164, 0.8381], ["Tb", 0.5254, 0.7526, 0.8797], ["Tb", 0.5713, 0.3433, 0.609], ["Tb", 0.4739, 0.8832, 0.6864], ["Tb", 0.5128, 0.4737, 0.9218], ["O", 0.1847, 0.5324, 0.5793], ["N", 0.5867, 0.6422, 0.4689], ["Tb", 0.239, 0.4973, 0.5137], ["Tb", 0.0304, 0.6419, 0.6112], ["O", 0.2239, 0.3271, 0.7229], ["Tb", 0.2292, 0.7185, 0.9226], ["Tb", 0.5235, 0.0223, 0.9463], ["O", 0.456, 0.4333, 0.4869], ["O", 0.1056, 0.6327, 0.8776], ["N", 0.968, 0.7581, 0.5578], ["N", 0.5155, 0.1667, 0.5647], ["O", 0.7064, 0.8118, 0.616], ["Tb", 0.0161, 0.5048, 0.9232], ["N", 0.8971, 0.362, 0.9685], ["Tb", 0.7921, 0.9825, 0.4797], ["O", 0.5891, 0.6542, 0.9486], ["N", 0.4629, 0.5113, 0.5966], ["Tb", 0.3368, 0.7546, 0.7901]]}, "structure_after_r2scan": {"lattice_angstrom": [[11.336, 0.0, 0.0], [0.0, 11.336, 0.0], [0.0, 0.0, 32.444]], "sites_fractional": [["Ga", 0.0235, 0.0088, 0.4322], ["Ga", 0.2378, 0.2461, 0.4446], ["Ga", 0.9817, 0.4589, 0.4458], ["Ga", 0.265, 0.7869, 0.4291], ["Ga", 0.4756, 0.9815, 0.419], ["Ga", 0.7748, 0.2577, 0.4534], ["Ga", 0.5104, 0.5122, 0.4401], ["Ga", 0.7125, 0.7016, 0.4428], ["As", 0.1242, 0.3732, 0.3957], ["As", 0.3773, 0.1487, 0.3925], ["As", 0.1204, 0.8751, 0.3857], ["As", 0.3688, 0.6211, 0.3952], ["As", 0.6345, 0.3729, 0.3998], ["As", 0.8737, 0.1286, 0.3961], ["As", 0.6386, 0.8703, 0.3938], ["As", 0.8719, 0.6127, 0.3995], ["Ga", 0.0015, 0.2501, 0.3508], ["Ga", 0.2544, 0.009, 0.3488], ["Ga", 0.9892, 0.7396, 0.3499], ["Ga", 0.2458, 0.4982, 0.3504], ["Ga", 0.5115, 0.2617, 0.3502], ["Ga", 0.7545, 0.0034, 0.3498], ["Ga", 0.4986, 0.7458, 0.3507], ["Ga", 0.749, 0.4961, 0.3518], ["As", 0.125, 0.125, 0.3057], ["As", 0.375, 0.375, 0.3057], ["As", 0.125, 0.625, 0.3057], ["As", 0.375, 0.875, 0.3057], ["As", 0.625, 0.125, 0.3057], ["As", 0.875, 0.375, 0.3057], ["As", 0.625, 0.625, 0.3057], ["As", 0.875, 0.875, 0.3057], ["Ga", 0.0, 0.0, 0.2621], ["Ga", 0.25, 0.25, 0.2621], ["Ga", 0.0, 0.5, 0.2621], ["Ga", 0.25, 0.75, 0.2621], ["Ga", 0.5, 0.0, 0.2621], ["Ga", 0.75, 0.25, 0.2621], ["Ga", 0.5, 0.5, 0.2621], ["Ga", 0.75, 0.75, 0.2621], ["As", 0.125, 0.375, 0.2184], ["As", 0.375, 0.125, 0.2184], ["As", 0.125, 0.875, 0.2184], ["As", 0.375, 0.625, 0.2184], ["As", 0.625, 0.375, 0.2184], ["As", 0.875, 0.125, 0.2184], ["As", 0.625, 0.875, 0.2184], ["As", 0.875, 0.625, 0.2184], ["Ga", 0.0, 0.25, 0.1747], ["Ga", 0.25, 0.0, 0.1747], ["Ga", 0.0, 0.75, 0.1747], ["Ga", 0.25, 0.5, 0.1747], ["Ga", 0.5, 0.25, 0.1747], ["Ga", 0.75, 0.0, 0.1747], ["Ga", 0.5, 0.75, 0.1747], ["Ga", 0.75, 0.5, 0.1747], ["As", 0.125, 0.125, 0.131], ["As", 0.375, 0.375, 0.131], ["As", 0.125, 0.625, 0.131], ["As", 0.375, 0.875, 0.131], ["As", 0.625, 0.125, 0.131], ["As", 0.875, 0.375, 0.131], ["As", 0.625, 0.625, 0.131], ["As", 0.875, 0.875, 0.131], ["Ga", 0.9961, 0.0027, 0.0863], ["Ga", 0.2475, 0.2557, 0.0876], ["Ga", 0.0033, 0.4984, 0.0881], ["Ga", 0.2551, 0.7516, 0.0852], ["Ga", 0.5035, 0.9935, 0.0869], ["Ga", 0.754, 0.2429, 0.0862], ["Ga", 0.4961, 0.5084, 0.0855], ["Ga", 0.7451, 0.7467, 0.0868], ["As", 0.1273, 0.3809, 0.0425], ["As", 0.382, 0.1289, 0.045], ["As", 0.1288, 0.8832, 0.0429], ["As", 0.3683, 0.625, 0.0364], ["As", 0.6368, 0.3859, 0.0453], ["As", 0.868, 0.1128, 0.0383], ["As", 0.6169, 0.8619, 0.0394], ["As", 0.8788, 0.6268, 0.0446], ["Ga", 0.0014, 0.2522, 0.0001], ["Ga", 0.2077, 0.062, 0.0099], ["Ga", 0.0042, 0.7515, 0.9997], ["Ga", 0.2122, 0.5304, 0.9916], ["Ga", 0.517, 0.2552, 0.0058], ["Ga", 0.7742, 0.9382, 0.9943], ["Ga", 0.4949, 0.7406, 0.9869], ["Ga", 0.8139, 0.451, 0.0079], ["N", 0.9002, 0.8514, 0.9699], ["N", 0.7269, 0.7881, 0.8674], ["O", 0.3564, 0.6308, 0.5308], ["N", 0.1253, 0.1566, 0.9731], ["O", 0.9523, 0.7148, 0.672], ["N", 0.6892, 0.1498, 0.4863], ["O", 0.6259, 0.3381, 0.9029], ["Tb", 0.7288, 0.1459, 0.5651], ["Tb", 0.8075, 0.8793, 0.7801], ["N", 0.9137, 0.2182, 0.5584], ["Tb", 0.065, 0.8858, 0.6705], ["O", 0.3652, 0.1068, 0.8252], ["Tb", 0.0049, 0.7344, 0.4915], ["O", 0.6864, 0.0446, 0.8061], ["N", 0.7234, 0.2171, 0.6344], ["N", 0.988, 0.9649, 0.4887], ["Tb", 0.3132, 0.2457, 0.7808], ["Tb", 0.0416, 0.197, 0.5064], ["Tb", 0.9624, 0.6481, 0.7404], ["Tb", 0.5656, 0.1528, 0.6845], ["Tb", 0.2767, 0.5233, 0.7318], ["Tb", 0.8315, 0.0827, 0.6885], ["Tb", 0.7682, 0.7282, 0.9324], ["Tb", 0.3038, 0.6759, 0.5989], ["O", 0.4292, 0.2852, 0.6555], ["Tb", 0.0077, 0.2259, 0.6191], ["O", 0.7807, 0.9611, 0.5482], ["Tb", 0.3273, 0.1022, 0.5853], ["N", 0.3693, 0.9049, 0.4506], ["O", 0.3864, 0.3748, 0.8775], ["O", 0.9627, 0.2317, 0.6878], ["O", 0.1468, 0.7781, 0.6201], ["N", 0.4417, 0.5935, 0.7623], ["O", 0.2633, 0.5641, 0.6638], ["Tb", 0.2842, 0.1463, 0.6838], ["Tb", 0.521, 0.2459, 0.5044], ["Tb", 0.2927, 0.4105, 0.6284], ["Tb", 0.7489, 0.2276, 0.9353], ["Tb", 0.4892, 0.476, 0.8157], ["O", 0.7225, 0.5669, 0.5715], ["O", 0.4318, 0.3264, 0.9657], ["O", 0.1868, 0.8796, 0.815], ["Tb", 0.0265, 0.3057, 0.7449], ["Tb", 0.8423, 0.4087, 0.5502], ["N", 0.6493, 0.9753, 0.699], ["Tb", 0.7622, 0.8073, 0.6843], ["Tb", 0.0384, 0.802, 0.8496], ["O", 0.9345, 0.4629, 0.7254], ["Tb", 0.2214, 0.968, 0.4981], ["N", 0.0922, 0.6377, 0.9718], ["N", 0.8902, 0.1144, 0.9021], ["O", 0.8523, 0.578, 0.9001], ["O", 0.9315, 0.4235, 0.6161], ["Tb", 0.0023, 0.1962, 0.8491], ["Tb", 0.7628, 0.7517, 0.5554], ["Tb", 0.2947, 0.9727, 0.867], ["O", 0.6786, 0.4687, 0.7914], ["N", 0.2611, 0.4924, 0.9374], ["O", 0.9012, 0.2824, 0.8034], ["O", 0.1759, 0.0011, 0.7088], ["Tb", 0.0879, 0.9891, 0.7693], ["N", 0.7679, 0.7099, 0.7457], ["N", 0.8966, 0.3503, 0.478], ["Tb", 0.4928, 0.2142, 0.8689], ["Tb", 0.7576, 0.99, 0.8691], ["O", 0.5184, 0.28, 0.8045], ["Tb", 0.2624, 0.2846, 0.9344], ["N", 0.1389, 0.8912, 0.9051], ["O", 0.1401, 0.0595, 0.5526], ["O", 0.6563, 0.4843, 0.669], ["Tb", 0.6263, 0.58, 0.7323], ["O", 0.4082, 0.8757, 0.7523], ["Tb", 0.9804, 0.9505, 0.5671], ["O", 0.5806, 0.5727, 0.8655], ["O", 0.2834, 0.4292, 0.7991], ["Tb", 0.0148, 0.0026, 0.9406], ["Tb", 0.5467, 0.539, 0.5347], ["Tb", 0.2292, 0.4889, 0.8606], ["O", 0.6534, 0.3539, 0.5425], ["O", 0.9435, 0.9684, 0.8235], ["O", 0.3699, 0.9269, 0.5459], ["O", 0.4462, 0.773, 0.6261], ["O", 0.5663, 0.7594, 0.5485], ["O", 0.7272, 0.2376, 0.7223], ["Tb", 0.8141, 0.3768, 0.6726], ["Tb", 0.5907, 0.6297, 0.6275], ["O", 0.4187, 0.8255, 0.9423], ["Tb", 0.436, 0.7772, 0.501], ["O", 0.5878, 0.7174, 0.6874], ["O", 0.6212, 0.1514, 0.9811], ["O", 0.9252, 0.7047, 0.807], ["O", 0.8023, 0.7751, 0.4838], ["Tb", 0.5307, 0.9136, 0.5921], ["N", 0.9265, 0.9324, 0.7266], ["N", 0.2282, 0.2857, 0.5007], ["O", 0.0658, 0.5461, 0.4853], ["O", 0.9626, 0.018, 0.6332], ["O", 0.1039, 0.3407, 0.8858], ["O", 0.6168, 0.0923, 0.8975], ["O", 0.4452, 0.8792, 0.8391], ["O", 0.2026, 0.224, 0.6239], ["O", 0.3663, 0.1135, 0.9129], ["Tb", 0.7127, 0.2732, 0.7864], ["O", 0.6813, 0.9132, 0.9457], ["O", 0.4228, 0.1404, 0.7352], ["O", 0.1693, 0.6631, 0.7569], ["N", 0.4105, 0.0263, 0.644], ["O", 0.1232, 0.1708, 0.7918], ["O", 0.3455, 0.6564, 0.863], ["O", 0.1968, 0.7785, 0.4831], ["O", 0.148, 0.1048, 0.451], ["Tb", 0.498, 0.0132, 0.7852], ["Tb", 0.7715, 0.608, 0.8373], ["Tb", 0.5219, 0.7491, 0.8815], ["Tb", 0.5639, 0.3306, 0.6092], ["Tb", 0.4679, 0.8705, 0.689], ["Tb", 0.4999, 0.4711, 0.9239], ["O", 0.1765, 0.5173, 0.5803], ["N", 0.5827, 0.6379, 0.4686], ["Tb", 0.2339, 0.4852, 0.5152], ["Tb", 0.0221, 0.6273, 0.6128], ["O", 0.2163, 0.3186, 0.7229], ["Tb", 0.2265, 0.7158, 0.9242], ["Tb", 0.5173, 0.0182, 0.9486], ["O", 0.4492, 0.4286, 0.486], ["O", 0.1004, 0.6284, 0.8797], ["N", 0.9653, 0.7451, 0.5576], ["N", 0.5105, 0.1629, 0.5656], ["O", 0.6992, 0.8042, 0.617], ["Tb", 0.0111, 0.4986, 0.9247], ["N", 0.8942, 0.3593, 0.97], ["Tb", 0.7894, 0.9743, 0.4801], ["O", 0.5843, 0.6508, 0.9499], ["N", 0.4536, 0.4991, 0.5969], ["Tb", 0.3307, 0.7466, 0.7924]]}, "definitions": "The barrier for holes is the channel's valence edge less the insulator's, and that for electrons is the insulator's conduction edge less the channel's. By our own rule, the glass's valence edge passes over one filled level for every 20 anions, which in oxides usually puts it 0.2 to 0.7 eV under the highest, and with nitrogen can put it further. Its conduction edge passes over up to as many empty levels that are spread over fewer than ten atoms.", "run_times": ["r²SCAN and HSE06 on the channel's crystal in our DFT code (8 atoms): 46 s on 16 vCPUs (Intel Xeon).", "melt, quench and vibrations of the glass with PET-MAD, 6 runs (99 atoms): 1,347 to 2,157 s each on 4 vCPUs (AMD EPYC).", "r²SCAN relaxation of the glass in our DFT code, 6 runs (99 atoms): 124 to 620 s each on 16 vCPUs (AMD EPYC, Intel Xeon).", "levels of the glass in our DFT code, once with HSE06 and twice with dielectric-dependent PBE0, 6 runs (99 atoms): 419 to 729 s each on 16 vCPUs (Intel Xeon).", "melt and quench of the insulator on the channel with PET-MAD, 10 runs (223 atoms): 815 to 1,514 s each on 16 vCPUs (AMD EPYC).", "r²SCAN relaxation of the stack in our DFT code, 10 runs (223 atoms): 268 to 580 s each on 16 vCPUs (AMD EPYC, Intel Xeon)."]}